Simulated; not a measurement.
{"material": "RhSi on CdTe(001)", "family": "semiconductors under one contact", "design": {"semiconductor": "CdTe", "face": "(001)", "contact": "RhSi"}, "name": "RhSi on CdTe(001)", "semiconductor": "CdTe", "semiconductor_face": "(001)", "contact": "RhSi", "contact_structure": "FeSi type", "contact_space_group": "P2_13", "spin": "none, so any magnetic order is left out", "terminating_element": null, "segregated_element": null, "method": "Periodic cells of alternating semiconductor and contact, each with two interfaces and its own orientation of the contact, which takes the strain. The learned potential PET-MAD chose each cell's endings and arrangement. Our DFT code then relaxed all but the semiconductor's middle in r²SCAN (PAW, 480 eV). A barrier joins r²SCAN's Fermi level to the bulk's HSE06 band edges through the electrostatic potential in that middle, with spin–orbit coupling in the valence edge. It and the interface energy are means of the cell's two interfaces. The interface energy is against the bulk semiconductor and the strained contact, whose strain energy is the learned potential's, at the chemical potentials given, which are in the middle of any range that is left free, and against the pure element for any added atoms. That with no reservoir has each cell at the potentials that favour it least, of those that the two crystals allow. A relaxation has settled once its forces are under 0.12 eV/Å and the next step promises under 0.03 eV, or once they are under 0.35 eV/Å and two steps have gained under 0.03 eV.", "check_against_measurements": {"summary": "The calculated electron barriers were compared with 84 published values, for cleanly laid metals and a few silicides on 16 semiconductors, and their difference between two semiconductors under one contact was 0.42 eV off (root mean square), or 0.38 eV without two partly finished cases. Diamond, SiC, GaN and ZnO were then set aside, as their barriers had been 0.6 to 1.2 eV off in separate checks of changing the contact, and on the other eleven it was 0.30 eV off, against 0.58 eV for predicting none, with barriers that were 0.16 eV too low on average, and nearly 0.4 eV on ZnS, ZnTe and CdTe. The difference between two contacts on one III–V crystal was worse than predicting none, and so was that between two nitrides or other such compounds on Si or Ge. On Ge, counting a later comparison, six of the seven contacts that were calculated under 0.35 eV measure 0.49 to 0.60. The ordered alloys, InAs, GaSb, AlSb, AlP, BP, BAs, BeTe, CdSe, the polar faces of CdS, compound contacts on any of these but Si and Ge, hole barriers, interface energies and the effect of changing the face are unchecked.", "properties": {"electron barrier": {"bar": "missed, with an error in a change of 0.42 eV, against a bar of 0.40 and 1.50 for predicting no change, once two partly finished cases are counted", "least_change_taken_as_resolved": "0.45 eV"}}, "failed": {"a barrier's change between two contacts on one III–V crystal": "an error in a change of 0.22 eV, against a bar of 0.40 and 0.17 for predicting no change", "a barrier's change between two nitrides or other such compounds on Si or Ge": "an error in a change of 0.36 eV, against a bar of 0.40 and 0.26 for predicting no change"}}, "notes": ["with one cell, the barrier is that of the arrangement found, and another search could give a different one", "every interface is clean and at 0 K; the search lets the outer 3 to 4 Å of each crystal mix, which for a reactive metal can take up most or all of the contact, as that may be only 11 Å thick", "the search is short and can miss the lowest arrangement, and the barriers have no image lowering or band bending", "the k-mesh is shifted to leave out the zone's centre, so states at a band's very edge aren't sampled; a negative barrier means that the Fermi level lies in the band, and its size is rough", "VASP supplied the band edges' small steps from the k-mesh to the true extrema, and the spin–orbit shift"], "electron_barrier_eV": 0.25, "hole_barrier_eV": 0.99, "hse06_band_gap_eV": 1.24, "interface_energy_J_per_m2": 1.16, "interface_energy_with_no_reservoir_J_per_m2": 1.31, "values_are": "means over the cells", "cells_without_a_result": 0, "barrier_standard_error_eV": 0.14, "barrier_standard_error_is": "from the 0.14 eV by which such a contact's cells usually scatter", "chemical_potentials_against_the_elements_eV": {"Cd": -0.57, "Te": -0.57, "Rh": -0.81, "Si": -0.81}, "cells": [{"contact_face": "(100)", "contact_strains_percent": [-0.9, -0.9], "area_angstrom2": 43.0, "formula": "Cd16Rh29Si28Te16", "electron_barrier_eV": 0.25, "hole_barrier_eV": 0.99, "interface_energy_J_per_m2": 1.16, "rough_electron_barriers_at_the_semiconductors_upper_and_lower_faces_from_the_field_in_its_middle_eV": [0.32, 0.19], "k_mesh": [4, 4, 1], "largest_force_eV_per_angstrom": 0.071, "relaxation_settled": true, "thickest_mixed_layer_angstrom": 0.0, "contact_atoms": 57, "contact_atoms_over_3.6_angstrom_from_the_semiconductors": 46, "structure_from_the_learned_potential": {"lattice_angstrom": [[4.639, 4.639, 0.0], [-4.639, 4.639, 0.0], [-0.107, 1.095, 43.552]], "species": ["Si", "Si", "Rh", "Si", "Si", "Rh", "Rh", "Rh", "Si", "Si", "Si", "Si", "Rh", "Rh", "Rh", "Cd", "Te", "Te", "Cd", "Cd", "Te", "Te", "Cd", "Cd", "Te", "Te", "Cd", "Cd", "Te", "Te", "Cd", "Cd", "Te", "Te", "Cd", "Cd", "Te", "Te", "Cd", "Cd", "Te", "Te", "Cd", "Cd", "Te", "Te", "Cd", "Rh", "Rh", "Si", "Si", "Si", "Si", "Rh", "Rh", "Si", "Si", "Rh", "Rh", "Rh", "Rh", "Si", "Si", "Rh", "Rh", "Si", "Si", "Si", "Si", "Rh", "Rh", "Rh", "Rh", "Si", "Si", "Si", "Si", "Rh", "Rh", "Rh", "Rh", "Si", "Si", "Si", "Si", "Rh", "Rh", "Rh", "Rh"], "cartesian_positions_angstrom": [[-0.666, 6.117, -17.531], [-0.654, 1.483, -17.526], [-0.711, 8.4, -16.672], [-2.947, 4.661, -16.65], [1.675, 4.644, -16.614], [-0.705, 3.767, -16.596], [0.319, 1.407, -15.283], [0.228, 6.11, -15.238], [-2.142, 2.311, -15.161], [-2.056, 6.928, -15.037], [0.253, 8.413, -14.435], [0.292, 3.853, -14.311], [2.637, 4.72, -14.284], [-2.06, 4.523, -14.197], [1.635, 2.491, -12.933], [-1.073, 2.237, -12.515], [-2.419, 4.897, -11.521], [2.324, 4.545, -11.43], [-0.093, 4.752, -9.89], [-0.001, 9.134, -9.77], [0.002, 2.333, -8.311], [0.026, 6.916, -8.092], [-2.217, 2.317, -6.534], [2.257, 2.323, -6.551], [-2.32, 4.639, -4.92], [2.32, 4.639, -4.92], [4.639, 4.639, -3.28], [0.0, 4.639, -3.28], [0.0, 2.32, -1.64], [0.0, 6.959, -1.64], [2.32, 6.959, 0.0], [2.32, 2.32, 0.0], [-2.32, 4.639, 1.64], [2.32, 4.639, 1.64], [4.639, 4.639, 3.28], [0.0, 4.639, 3.28], [0.0, 2.32, 4.92], [0.0, 6.959, 4.92], [2.321, 6.929, 6.542], [2.317, 2.375, 6.555], [-2.283, 4.638, 8.151], [2.334, 4.658, 8.25], [0.109, 9.16, 9.819], [-0.021, 4.581, 9.863], [0.078, 2.246, 11.464], [-0.471, 6.945, 11.477], [2.141, 6.27, 12.291], [0.174, 7.281, 14.146], [0.21, 2.643, 14.169], [2.509, 3.443, 14.309], [-2.092, 3.509, 14.387], [0.144, 0.287, 14.905], [0.117, 4.92, 14.933], [2.492, 5.753, 15.083], [-2.147, 5.788, 15.164], [-0.726, 2.556, 16.523], [-0.736, 7.215, 16.539], [-3.119, 3.443, 16.542], [1.524, 3.478, 16.547], [3.85, 4.873, 17.467], [-0.801, 4.85, 17.49], [-3.081, 5.754, 17.434], [1.559, 5.755, 17.428], [0.127, 7.189, 18.897], [0.134, 2.545, 18.903], [2.418, 3.441, 18.924], [-2.224, 3.436, 18.928], [0.094, 0.25, 19.786], [0.095, 4.889, 19.786], [-2.188, 5.787, 19.843], [2.448, 5.783, 19.836], [-3.118, 3.465, 21.255], [1.521, 3.471, 21.256], [-0.763, 7.214, 21.291], [-0.762, 2.575, 21.289], [1.558, 5.758, 22.161], [-3.08, 5.758, 22.158], [3.842, 4.868, 22.19], [-0.801, 4.868, 22.199], [0.126, 7.192, 23.61], [0.134, 2.541, 23.601], [2.413, 3.447, 23.658], [-2.225, 3.442, 23.656], [0.092, 0.258, 24.519], [0.093, 4.9, 24.524], [-2.182, 5.786, 24.565], [2.449, 5.8, 24.546], [-3.121, 3.463, 25.966], [1.509, 3.497, 25.944]]}, "structure_relaxed_in_r2scan": {"lattice_angstrom": [[4.639, 4.639, 0.0], [-4.639, 4.639, 0.0], [-0.092, 1.076, 43.568]], "species": ["Si", "Si", "Rh", "Si", "Si", "Rh", "Rh", "Rh", "Si", "Si", "Si", "Si", "Rh", "Rh", "Rh", "Cd", "Te", "Te", "Cd", "Cd", "Te", "Te", "Cd", "Cd", "Te", "Te", "Cd", "Cd", "Te", "Te", "Cd", "Cd", "Te", "Te", "Cd", "Cd", "Te", "Te", "Cd", "Cd", "Te", "Te", "Cd", "Cd", "Te", "Te", "Cd", "Rh", "Rh", "Si", "Si", "Si", "Si", "Rh", "Rh", "Si", "Si", "Rh", "Rh", "Rh", "Rh", "Si", "Si", "Rh", "Rh", "Si", "Si", "Si", "Si", "Rh", "Rh", "Rh", "Rh", "Si", "Si", "Si", "Si", "Rh", "Rh", "Rh", "Rh", "Si", "Si", "Si", "Si", "Rh", "Rh", "Rh", "Rh"], "cartesian_positions_angstrom": [[-0.668, 6.131, -17.529], [-0.661, 1.499, -17.524], [-0.7, 8.424, -16.674], [-2.973, 4.664, -16.657], [1.668, 4.69, -16.626], [-0.709, 3.791, -16.583], [0.299, 1.421, -15.256], [0.2, 6.134, -15.221], [-2.158, 2.316, -15.205], [-2.08, 6.921, -15.1], [0.229, 8.425, -14.427], [0.307, 3.877, -14.33], [2.598, 4.736, -14.301], [-2.094, 4.505, -14.168], [1.675, 2.502, -12.943], [-1.076, 2.21, -12.592], [-2.389, 4.907, -11.508], [2.333, 4.53, -11.41], [-0.076, 4.751, -9.863], [0.016, 9.104, -9.778], [0.006, 2.313, -8.303], [0.035, 6.912, -8.06], [-2.206, 2.318, -6.538], [2.256, 2.324, -6.56], [-2.32, 4.639, -4.92], [2.32, 4.639, -4.92], [4.639, 4.639, -3.28], [0.0, 4.639, -3.28], [0.0, 2.32, -1.64], [0.0, 6.959, -1.64], [2.32, 6.959, 0.0], [2.32, 2.32, 0.0], [-2.32, 4.639, 1.64], [2.32, 4.639, 1.64], [4.639, 4.639, 3.28], [0.0, 4.639, 3.28], [0.0, 2.32, 4.92], [0.0, 6.959, 4.92], [2.317, 6.922, 6.543], [2.314, 2.367, 6.558], [-2.284, 4.631, 8.124], [2.353, 4.652, 8.226], [0.125, 9.145, 9.824], [-0.012, 4.569, 9.821], [0.035, 2.243, 11.445], [-0.503, 6.917, 11.433], [2.106, 6.321, 12.29], [0.16, 7.307, 14.137], [0.17, 2.67, 14.174], [2.497, 3.431, 14.333], [-2.104, 3.504, 14.404], [0.136, 0.313, 14.982], [0.12, 4.958, 15.009], [2.483, 5.756, 15.084], [-2.163, 5.778, 15.163], [-0.732, 2.567, 16.544], [-0.74, 7.217, 16.55], [-3.116, 3.436, 16.559], [1.53, 3.467, 16.559], [3.867, 4.878, 17.455], [-0.775, 4.866, 17.478], [-3.074, 5.756, 17.443], [1.566, 5.755, 17.441], [0.121, 7.198, 18.913], [0.124, 2.552, 18.91], [2.42, 3.442, 18.938], [-2.22, 3.438, 18.939], [0.094, 0.253, 19.797], [0.096, 4.893, 19.799], [-2.191, 5.778, 19.836], [2.45, 5.776, 19.835], [-3.112, 3.459, 21.267], [1.527, 3.46, 21.267], [-0.76, 7.216, 21.301], [-0.758, 2.576, 21.302], [1.562, 5.756, 22.173], [-3.078, 5.76, 22.168], [3.848, 4.876, 22.2], [-0.796, 4.873, 22.203], [0.126, 7.191, 23.626], [0.133, 2.556, 23.633], [2.416, 3.442, 23.677], [-2.22, 3.438, 23.666], [0.096, 0.256, 24.523], [0.093, 4.896, 24.54], [-2.187, 5.785, 24.578], [2.444, 5.779, 24.559], [-3.103, 3.452, 25.973], [1.526, 3.49, 26.0]]}}], "notes_on_the_results": {"notes": ["the search could add or remove atoms at the chemical potentials given, as if from a reservoir, and the interface energy includes what that gained; had the two crystals been their only source, with pure elements left over, the same cells would give 1.31 J/m², or less if those elements reacted in turn", "the calculated gap is 0.2 to 0.4 eV narrower than the measured one"]}, "run_times": ["structure search with the learned potential PET-MAD (89 atoms): 570 s on 16 vCPUs (AMD EPYC).", "r²SCAN relaxation in our DFT code (89 atoms): 108 s on 16 vCPUs (AMD EPYC).", "r²SCAN single point in our DFT code (89 atoms): 251 s on 16 vCPUs (AMD EPYC)."]}